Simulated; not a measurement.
{"formula": "ZnAlAsSe", "space_group": "R3m", "property": "point defect", "of": {"defect": "Li on Zn's site"}, "method": {"name": "r²SCAN supercell at one k-point, searched from several starting structures in PBEsol, corrected for its size, and set against HSE06's band edges", "program": "VASP 6.6.1, with our DFT code for the band edges and the permittivity, and pydefect 0.10.1 for the correction", "known_error": "Twenty-four acceptors' levels were 0.26 eV from measured ones on average, and mostly too deep, and localised holes were up to 0.8 eV too deep; formation energies were 0.5 eV off for Schottky and Frenkel pairs, nearly all in halides, and a like calculation of neutral oxygen vacancies was 0.8 eV off."}, "notes": ["Charges from +1 to −1 were calculated, in a supercell of 48 atoms whose images lie 10.6 Å apart. There, at one mean-value k-point, away from Γ, VASP relaxed six defect structures with PBEsol, and then, with r²SCAN, the best at each charge that the defect held. A relaxation stops, often at its first step in the second functional, once it is predicted to gain under 4 meV more in the first or 8 meV in the second, and that gain is counted. One that runs out of steps may have up to 50 meV left. The size correction (after Kumagai and Oba) uses a static permittivity of 10.0.", "The remaining notes are on the crystal's structure and ground state.", "The gap in r²SCAN is typically 20 to 30% too narrow, by our tests."], "caution": "Some of these results are doubtful; see the notes after them.", "structure": {"cell": {"a": 4.011, "c": 19.629}, "sites": [["Zn", "3a", 0, 0, 0], ["Al", "3a", 0, 0, 0.496], ["As", "3a", 0, 0, 0.1234], ["Se", "3a", 0, 0, 0.6205]], "relaxed_in": "r²SCAN", "starting_structure": "a calculated one, made by putting other elements into a structure from the Materials Project or the Crystallography Open Database and relaxing it with the learned potential PET-OMat"}, "values": {"host_band_gap_eV": 2.42, "stable_charges": [0, -1], "further_charges_may_be_stable": true, "transition_levels": [{"charges": "0/-1", "above_valence_band_eV": 0.51, "below_conduction_band_eV": 1.9, "kind": "hole localised at the defect"}], "formation_energy_with_fermi_level_at_valence_band_top_eV": {"0": 1.03, "-1": 1.55}, "formation_energy_with_fermi_level_in_mid_gap_eV": 0.34, "growth_for_these_energies": {"favours_the_defect": "most", "chemical_potentials_from_elements_at_0_K_eV": {"Li": -1.57, "Zn": -0.55}, "in_equilibrium_with": ["solid AlAs from the Materials Project", "solid ZnAs₂ from the Materials Project", "solid Li₂Se from the Materials Project", "solid LiAlSe₂ from the Materials Project"]}, "unpaired_electrons": {"0": 1, "-1": 0}, "capture_of_a_carrier": {"charge_before": 0, "captures": "electron", "zero_phonon_line_eV": 1.9, "relaxation_energy_eV": 0.5, "mean_phonon_energy_meV": 32, "huang_rhys_factor": 15.8, "classical_barrier_to_nonradiative_capture_eV": 0.98, "emission_peak_if_radiative_eV": 1.4, "emission_width_at_300_K_eV": 0.4}}, "ground_state": {"method": "r²SCAN", "program": "our DFT code", "energy_above_hull_meV_per_atom": 1, "magnetic_order": "none"}, "notes_on_the_results": {"notes": ["Aligned by the mean electrostatic potential, HSE06's valence-band top lies 0.25 eV below r²SCAN's, and its conduction-band bottom 0.17 eV above r²SCAN's, whose gap is 2.00 eV with the supercell's settings. Unless it is said below, a deep level stays put while those edges move, so its depth changes by that edge's shift.", "At the level (0/−1) the hole is localised on a single As (one with 3 Al and 1 Li neighbours). Its energy is taken from the orbital that it empties, in the distorted cell with that orbital filled, since r²SCAN would spread it out, and moves with the valence-band top from r²SCAN to HSE06. It isn't known whether the defect can turn positive, since no starting structure put a second hole into the first one's distortion.", "At a charge of −1, it has 3 Se at 2.48 Å and 1 As at 2.49 Å, where Zn had 1 As at 2.42 Å and 3 Se at 2.49 Å. At a charge of 0 the defect has the localised hole. 55% of its orbital is on one As, with 19% in all on three Se nearby. The As's 3 bonds to Al, of 2.41 Å, lengthen by 0.04 Å, and its bond to Li, of 2.49 Å, lengthens by 0.37 Å. The As moves 0.32 Å relative to those neighbours.", "These energies put the crystal 1 meV per atom above its competing phases of other formulas, which is within the functional's error, so it is taken as level with them, which narrows the chemical potentials' range or fixes them.", "At a charge of 0 the defect can capture an electron from the conduction-band bottom, which frees 1.90 eV. The atoms then move, by 3.1 amu^½ Å in mass-weighted distance, and give 0.50 eV to phonons, so the emission peaks at 1.40 eV. Of that relaxation, 0.09 eV is the correction for the cell's size, mostly for the ions' polarisation beyond it. The motion and its forces are only those within the cell. By the forces that set off that motion, the phonons' mean energy is 32 meV, and so the Huang–Rhys factor is 16. That makes the band 0.30 eV wide at half its height in the cold, and 0.40 eV at 300 K. The two states' parabolas cross 0.98 eV up, which is the classical barrier to capture without light. Any error in HSE06's gap passes into these energies. Stiff modes rule the phonons' mean energy, so the Huang–Rhys factor is a lower bound. In our tests in GaN, this method's emission peaks were 0.15 to 0.9 eV too low.", "With the Fermi level less than 0.87 eV below the conduction-band bottom its energy is below zero, so it would form until it had pushed the Fermi level back.", "Only the nearest neighbours are listed, so longer bonds may be left out. HSE06 often makes so wide a gap too narrow, by a few tenths of an eV or, in the widest, by over 2 eV, so levels may lie further from one edge or both than is given, and one just inside the true gap may be missed. The edges' error also passes into the formation energies of charged states, and of those with a shallow or localised carrier."]}, "run_times": {"this_property": ["Our DFT code, r²SCAN single point (4 atoms, 108 k-points): 3 s on 4 vCPUs (AMD EPYC 9R45).", "Our DFT code, HSE06 single point (4 atoms, 108 k-points): 9 s on 16 vCPUs (AMD EPYC).", "Our DFT code, r²SCAN single point with band energies (4 atoms, 196 k-points, bands at 4 k-points): 8 s on 4 vCPUs (AMD EPYC).", "Our DFT code, r²SCAN DFPT Γ-point phonons, permittivity and Born charges with their ground state (4 atoms, 196 k-points, further k-points of its own for the field's response): 57 s on 4 vCPUs (Intel Xeon 6975P-C).", "pydefect, finite-size charge corrections, 8 runs: 2 to 3 s each on 4 vCPUs (AMD EPYC), summing to 18 s.", "Its runs, timed or not, include those on the perfect crystal, and any on an element, but not those behind its hull of competing phases."]}}